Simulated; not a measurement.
{"formula": "CsTaB2O6", "space_group": "Pmn2_1", "property": "doping limits", "method": {"name": "r²SCAN supercells of the charged native defects, at one k-point, corrected for their size, and set against HSE06's band edges", "program": "VASP 6.6.1, with our DFT code for the band edges and the permittivity, and pydefect 0.10.1 for the correction", "known_error": "Where two crystals' limits differed by 0.75 eV or more, the one with the lower value had reached the higher measured carrier density in 26 of 26 p-type pairs, mostly against three oxides, and 36 of 47 n-type ones, and in wide gaps the limits can be too hopeful by 0.7 eV or more."}, "notes": ["The limits are from vacancies of Cs, Ta, B and O; the vacancy of a whole B₂O₅ ion; interstitial Cs, Ta, B and O; the antisites O on Cs, O on Ta, O on B, Cs on O, Ta on O, Ta on Cs, Ta on B, B on O and B on Ta. Of the sites of O, only three were calculated. Net charges are in brackets, with any spin. With its electrons paired, each is taken at its usual charges, or, if it has none, at growing charges of both signs, up to one that is too great for it, and beyond 4 only as far as its ions' full charges lead. Unpaired electrons are tried where one of those states has a level for them. A listed state needn't be the defect's stable one anywhere in the gap, and at a high charge may include carriers that the host traps beside it. No molecular ion was calculated as an interstitial. The supercell has 80 atoms, and its images lie 10.9 Å apart. There, at one mean-value k-point, away from Γ, VASP relaxed 135 defect structures with PBEsol, and then, with r²SCAN, each defect's best at each charge that it held. A relaxation stops, often at its first step in the second functional, once it is predicted to gain under 4 meV more in the first or 8 meV in the second, and that gain is counted. One that runs out of steps may have up to 50 meV left. The size correction (after Kumagai and Oba) uses a static permittivity of 10 to 22 by axis.", "A limit is the Fermi level at which the first of these native defects costs nothing, and says nothing of whether a dopant dissolves or is shallow.", "The remaining notes are on the crystal's structure and ground state.", "In a wide-gap oxide of Ti, V, Nb, Ta, Mo or W, the gap in r²SCAN is typically 0 to 15% below the measured edge of absorption, by our tests."], "values": {"host_band_gap_eV": 4.94, "p_type_limit_above_valence_band_eV": 1.58, "n_type_limit_below_conduction_band_eV": 0.21, "growth_for_these_limits": "the best for each doping", "are_only_lower_bounds": true}, "structure": {"cell": {"a": 7.606, "b": 3.91, "c": 9.834}, "sites": [["Cs", "2a", 0, -0.0164, 0], ["Ta", "2a", 0, 0.5592, 0.3852], ["B", "4b", 0.1626, 0.4938, 0.6741], ["O", "2a", 0, 0.0382, 0.3827], ["O", "2a", 0, 0.4806, 0.7402], ["O", "4b", 0.1756, 0.5334, 0.5378], ["O", "4b", 0.1914, 0.5368, 0.2517]], "relaxed_in": "r²SCAN", "starting_structure": "a measured one from the Crystallography Open Database"}, "ground_state": {"method": "r²SCAN", "program": "our DFT code", "energy_above_hull_meV_per_atom": 0, "magnetic_order": "none"}, "notes_on_the_results": {"notes": ["Aligned by the mean electrostatic potential, HSE06's valence-band top lies 0.74 eV below r²SCAN's, and its conduction-band bottom 0.24 eV above r²SCAN's, whose gap is 3.95 eV with the supercell's settings. These values leave out spin–orbit coupling, which narrows the ground state's gap by 0.05 eV. HSE06 can make a gap this wide too narrow, and both limits too hopeful. In our tests the limits were up to 0.7 eV too hopeful in main-group oxides and nitrides, and the gaps fell shortest in salts, while those of titanates and a tantalate were about right. The chemical potentials are bounded by the crystal's competing phases, calculated in our DFT code with r²SCAN at 0 K, and by O₂ at 1000 K and 1 bar, with free energies from CODATA and the NIST-JANAF tables. Any lower form of its own formula is ignored.", "p-type limit: 1.58 eV, counted from the valence-band top into the gap. With the Fermi level there, the O vacancy (2+) costs nothing. This is in the growth that favours p-type doping most, with chemical potentials, counted from the elements at 0 K, of −3.30 eV for Cs, −8.34 eV for Ta, −4.84 eV for B and −1.10 eV for O, in equilibrium with O₂ gas at 1000 K and 1 bar, solid CsB₃O₅ from the Materials Project and solid TaBO₄ from the Materials Project.", "In that growth, with the Fermi level at the valence-band top, the formation energies, in the order in which the donors would pin it, are −3.15 eV for the O vacancy (2+), −4.13 eV for the B₂O₅ vacancy (4+), −1.85 eV for Ta on B (2+), −2.02 eV for interstitial B (3+), −2.65 eV for Ta on Cs (5+, spin 1/2), −2.08 eV for Ta on Cs (4+), −1.97 eV for B on O (5+), −0.50 eV for Cs on O (3+), −0.81 eV for interstitial Ta (5+), −0.27 eV for B on O (4+, spin 1/2), 0.23 eV for interstitial Ta (4+, spin 1/2), 1.18 eV for Ta on O (7+), 0.53 eV for B on O (3+), 0.56 eV for Ta on Cs (3+, spin 1/2), 0.21 eV for interstitial Cs (+), 1.45 eV for Ta on O (6+, spin 1/2), 1.89 eV for Ta on O (5+), 0.90 eV for interstitial B (2+, spin 1/2), 1.84 eV for O on B (3+, spin 1), 2.90 eV for Ta on O (4+, spin 1/2), 2.61 eV for O on B (2+, spin 1/2), 3.02 eV for Cs on O (2+, spin 1/2), 5.16 eV for Ta on O (3+), 4.03 eV for B on O (2+, spin 1/2), 6.18 eV for O on Ta (3+), 6.71 eV for O on Ta (2+, spin 1/2), 3.72 eV for O on B (+), 8.58 eV for Ta on O (2+, spin 1/2), 5.18 eV for Cs on O (+), 7.48 eV for B on O (+), 9.55 eV for O on Ta (+, spin 1) and 12.66 eV for Ta on O (+). For a lower form of interstitial Ta (5+), a lower form of interstitial B (3+), O on Cs (+), a lower form of O on Ta (+, spin 1), a lower form of Cs on O (3+), a lower form of Ta on O (5+), a lower form of Ta on O (7+), a lower form of B on O (3+) and a lower form of B on O (5+) there is only a rough estimate from PBEsol, by which each would pin the Fermi level later. Around the O vacancy (2+), its 2 nearest Ta (at first 1.87 to 2.04 Å away) move by up to 0.4 Å outwards and 0.1 Å inwards.", "n-type limit: 0.21 eV, counted from the conduction-band bottom into the gap. With the Fermi level there, interstitial O (2−) costs nothing. By HSE06's edges that is too near the edge to tell whether n-type doping is hindered. This is in the growth that favours n-type doping most, with chemical potentials, counted from the elements at 0 K, of −0.94 eV for Cs, −1.11 eV for Ta, −0.66 eV for B and −4.09 eV for O, in equilibrium with solid Cs₃Ta₅O₁₄ from the Materials Project, solid TaB from the Materials Project and solid Cs₂B₄O₇ (structure by analogy). The limit depends on how stable solid Cs₂B₄O₇ really is, for which only a predicted structure was used.", "In that growth, with the Fermi level at the conduction-band bottom, the formation energies, in the order in which the acceptors would pin it, are −0.42 eV for interstitial O (2−), 0.61 eV for the Cs vacancy (−), 2.47 eV for B on Ta (2−), 4.70 eV for B on O (3−), 4.23 eV for B on O (2−, spin 1/2), 6.73 eV for O on B (3−), 2.59 eV for interstitial O (−, spin 1/2), 7.89 eV for Ta on O (3−), 7.40 eV for Ta on O (2−, spin 1/2), 12.72 eV for O on Ta (3−), 8.83 eV for O on B (2−, spin 1/2), 4.42 eV for B on O (−), 5.31 eV for B on Ta (−, spin 1/2), 6.58 eV for O on Cs (−), 6.79 eV for Ta on O (−), 14.54 eV for O on Ta (2−, spin 1/2) and 10.07 eV for O on B (−). Where a defect costs more at a greater charge, by these energies it never takes that charge with the Fermi level in the gap. For the Ta vacancy (5−), the B vacancy (3−), O on Ta (−), O on Ta (5−), a lower form of O on B (3−) and O on B (5−) there is only a rough estimate from PBEsol, by which each would pin the Fermi level later. Interstitial O (2−) has 2 B at 1.42 Å.", "O on Cs (3+), O on Cs (2+) and O on Ta (4+) are left out, since each doesn't hold that charge here, and takes electrons from the valence band or from distant atoms. O on Ta (7−) and Cs on O (−) are left out, since each doesn't hold that charge here, and gives electrons to the conduction band or to distant atoms. O on Cs (3−) is left out, since it gave no energy, so a limit may in truth lie deeper in the gap. Whether a defect holds a charge was tested only in PBEsol or r²SCAN, so a state that is left out might be held with the Fermi level between r²SCAN's band edge and HSE06's. The n-type limit lies beyond r²SCAN's own band edge, so such a state could pin the Fermi level sooner. One of the runs for each of O on Cs (+) and O on Cs (3+) gave no usable energy, so a cheaper form may have been missed."]}, "run_times": {"this_property": ["Our DFT code, r²SCAN single point (20 atoms, 36 k-points): 14 s on 4 vCPUs (AMD EPYC).", "Our DFT code, HSE06 single point with band energies (20 atoms, 20 k-points, bands at 3 k-points): 68 s on 16 vCPUs (AMD EPYC).", "Our DFT code, r²SCAN single point with band energies (20 atoms, 72 k-points, bands at 4 k-points): 21 s on 4 vCPUs (AMD EPYC).", "Our DFT code, r²SCAN DFPT Γ-point phonons, permittivity and Born charges with their ground state (20 atoms, 36 k-points, further k-points of its own for the field's response): 64 s on 16 vCPUs (AMD EPYC).", "pydefect, finite-size charge corrections, 182 runs: 2 to 4 s each on 4 vCPUs, summing to 7.7 min.", "Its runs, timed or not, include those on the perfect crystal, and any on an element, but not those behind its hull of competing phases."]}}